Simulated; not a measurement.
{"formula": "ZnS", "space_group": "P6_3mc", "property": "spontaneous polarisation and its reversal", "method": {"name": "r²SCAN, by the Berry phase along a path from a relaxed non-polar structure, at 0 K", "program": "The DFT code, with our own scripts for that structure, the path, the branch and the barrier", "known_error": "In our tests on 22 ferroelectric phases, the polarisation at 0 K was typically 28% from the one measured at finite temperature and usually too high, by half or more in all five with barriers under 5 meV per atom. At worst it was 6.6 times the measured one in SrBi₂Ta₂O₉ and 3.5 times in Sn₂P₂S₆, or 1.9 and 2.3 times other published values, which we took up only after seeing those misses. No measurement tests the barrier or the field."}, "notes": ["The polarisation is the change from the reference, a non-polar structure halfway to the reversed crystal, on the one branch that the Berry phase follows over 6 points of a path from there to the crystal, which are interpolated and not relaxed. It is the charge that this route carries, and one that moves other atoms, or turns whole molecules, can give another size or the opposite sign.", "The reference was relaxed with its symmetry held, and is given with its own axes, origin and order of sites.", "The shifts of the crystal's sites run from the reference to the crystal, and are measured from the mean of the S atoms.", "The reference is the top of the path. Another route could be easier.", "The ideal field comes from the path's steepest slope of the energy against the polarisation, with the whole crystal turning over at once. Real crystals switch at far lower fields, by moving the walls between domains, if they don't break down first.", "The remaining notes are on the crystal's structure and ground state.", "The gap in r²SCAN is typically 20 to 30% too narrow, by our tests."], "values": {"spontaneous_polarisation_μC_per_cm2": 63.6, "switching_barrier_upper_bound_meV_per_atom": 174, "polar_well_depth_upper_bound_meV_per_atom": 174, "ideal_switching_field_upper_bound_MV_per_cm": 36.0, "its_components_along_the_axes_μC_per_cm2": {"c": 63.6}, "quanta_between_branches_μC_per_cm2": {"c": 128}, "shifts_along_the_polarisation_Å": {"Zn": 0.79, "S": 0.0}, "reference_band_gap_eV": 1.97, "reference_energy_above_the_crystal_meV_per_atom": 174, "reference_structure": {"space_group": "P6_3/mmc", "cell": {"a": 3.944, "c": 5.892}, "sites": [["Zn", "2c", "1/3", "2/3", 0.25], ["S", "2d", "1/3", "2/3", 0.75]]}}, "structure": {"cell": {"a": 3.806, "c": 6.245}, "sites": [["Zn", "2b", "1/3", "2/3", 0], ["S", "2b", "1/3", "2/3", 0.3743]], "relaxed_in": "r²SCAN", "starting_structure": "a measured one from the Crystallography Open Database"}, "ground_state": {"method": "r²SCAN", "program": "dft", "energy_above_hull_meV_per_atom": 0, "magnetic_order": "none"}, "notes_on_the_results": {"notes": ["The path has a gap at every point that was calculated."]}, "run_times": {"this_property": ["r²SCAN relaxation, 2 runs (4 atoms): 8 s (144 k-points, 10 steps) and 13 s (700 k-points, 6 steps) on 4 vCPUs (AMD EPYC).", "r²SCAN single point with band energies, 2 runs (4 atoms, 144 k-points): 1 s (bands at 4 k-points) and 2 s (bands at 88 k-points) on 4 vCPUs (AMD EPYC).", "r²SCAN single point with Berry-phase polarisation, 6 runs (4 atoms, 486 k-points): 5 to 7 s each on 4 vCPUs (AMD EPYC), summing to 36 s.", "Together these used 4.0 vCPU-minutes."]}}